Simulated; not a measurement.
{"formula": "Sc6ZnGa5", "space_group": "Cmmm", "property": "electric field gradients and quadrupole couplings", "method": {"name": "r²SCAN", "program": "dft", "known_error": "In our tests on 74 crystals, 83 quadrupole couplings of various elements lay typically 10% from the measured ones, and within 25% four times in five, though small ones can be far off."}, "notes": ["The gradients are for atoms at rest. Vzz is the tensor's principal value of largest size. A coupling is the size of eQVzz/h, for the isotope's tabulated quadrupole moment Q (Stone, IAEA, INDC(NDS)-0833, 2021). A site's number counts its element's sites in the structure's order."], "caution": "Some of these results are doubtful; see the notes after them.", "values": {"sites": {"Sc1": {"Vzz_1e21_V_per_m2": 0.11, "asymmetry": 0.78, "isotope": "45Sc", "quadrupole_coupling_size_MHz": 0.598, "highest_NQR_line_MHz": 0.12}, "Sc2": {"Vzz_1e21_V_per_m2": 0.18, "asymmetry": 0.94, "isotope": "45Sc", "quadrupole_coupling_size_MHz": 0.968, "highest_NQR_line_MHz": 0.188}, "Zn": {"Vzz_1e21_V_per_m2": -0.08, "asymmetry": 0.74, "isotope": "67Zn", "quadrupole_coupling_size_MHz": 0.246, "highest_NQR_line_MHz": 0.068}, "Ga1": {"Vzz_1e21_V_per_m2": -2.02, "asymmetry": 0.32, "Vzz_axis": "along c", "isotope": "69Ga", "quadrupole_coupling_size_MHz": 8.36, "highest_NQR_line_MHz": 4.25}, "Ga2": {"Vzz_1e21_V_per_m2": 1.68, "asymmetry": 0.22, "Vzz_axis": "along c", "isotope": "69Ga", "quadrupole_coupling_size_MHz": 6.94, "highest_NQR_line_MHz": 3.5}, "Ga3": {"Vzz_1e21_V_per_m2": -0.3, "asymmetry": 0.67, "Vzz_axis": "along c", "isotope": "69Ga", "quadrupole_coupling_size_MHz": 1.22, "highest_NQR_line_MHz": 0.655}}}, "structure": {"cell": {"a": 4.72, "b": 14.178, "c": 6.65}, "sites": [["Sc", "4k", 0, 0, 0.2509], ["Sc", "8n", 0, 0.3329, 0.2485], ["Zn", "2b", 0.5, 0, 0], ["Ga", "2c", 0.5, 0, 0.5], ["Ga", "4i", 0, 0.1626, 0], ["Ga", "4j", 0, 0.1666, 0.5]], "relaxed_in": "r²SCAN", "starting_structure": "a calculated one from the Alexandria database"}, "ground_state": {"method": "r²SCAN", "program": "dft", "energy_above_hull_meV_per_atom": 35, "magnetic_order": "none"}, "notes_on_the_results": {"notes": ["By Löwdin's projections, Ga1's p orbital along the axis of Vzz holds 1.01 electrons, and the two across it 0.83 each on average; Ga2's p orbital along the axis of Vzz holds 0.82 electrons, and the two across it 0.94 each on average; Ga3's p orbital along the axis of Vzz holds 0.84 electrons, and the two across it 0.84 each on average. These counts move charge from anions to cations, so they compare only between sites with like neighbours, and to about 0.03 electron. In our tests an imbalance of under 0.2 electron followed the gradient poorly.", "At Sc1, Sc2 and Zn, a coarser mesh of k-points may change the gradient by up to a quarter, or by 0.04 × 10²¹ V/m² where it is small.", "Where the asymmetry is near 1, Vzz's sign and axis say little."]}, "run_times": {"this_property": ["r²SCAN single point with electric field gradients (12 atoms, 900 k-points): 19 s on 16 vCPUs (AMD EPYC).", "r²SCAN single point with electric field gradients (12 atoms, 384 k-points): 31 s on 4 vCPUs (AMD EPYC).", "r²SCAN single point (12 atoms, 384 k-points): 35 s on 4 vCPUs (AMD EPYC).", "Together these used 9.5 vCPU-minutes."]}}